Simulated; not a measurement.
{"formula": "BaAg2SiSe3S", "space_group": "Cm", "property": "orbital make-up of the electronic states", "method": {"name": "r²SCAN+rVV10, with Löwdin's projections of the states", "program": "our DFT code", "known_error": "In our tests on 61 crystals, our DFT code and VASP agreed within 0.05 eV on a centre and 1 point on a share nine times in ten, but another choice of orbitals often changes a share by 10 to 60% of itself, and typically moves a centre by 0.1 eV, or by 0.3 for an early metal's d and 0.7 for a metal's p."}, "notes": ["Our DFT code projects the states on free atoms' orbitals, made orthogonal by Löwdin's method, and our own script averages over energy, so counts and shares are approximate.", "A shell's centre is the mean energy of the middle 80% of its filled states, over all its element's atoms, and its marks are the means around their 10% and 90% points. Its count includes its share of the bonds, so a formally empty shell has one too.", "Energies are from the valence-band top, and states are counted down to −12 eV, or −17 for Ba 5p, Si 3p, Se 4p and S 3p. A shell may have gaps between its marks, so its centre is a mean and needn't be a level. Weight in a distant band can pull a mark far out, and the centre too.", "The shares of the highest filled and the lowest empty state are means over any states that are degenerate with them. Those within 0.3 eV can differ, since a flatter band nearby can outweigh that state.", "The empty d shell of Ba is projected on for the shares, and not for the counts.", "The d shell of Ba is wide enough to take in part of the neighbours' states, so its weight in the filled states can be too high.", "These states are calculated without spin–orbit coupling, which would split Ba 5p and Se 4p.", "The remaining notes are on the crystal's structure and ground state.", "r²SCAN+rVV10 puts Cu's and Ag's filled d levels too high, so such a compound's gap is typically 0.6 to 1.1 eV too narrow, and can close."], "caution": "Some of these results are doubtful; see the notes after them.", "structure": {"cell": {"a": 8.171, "b": 9.932, "c": 6.347, "beta": 129.27}, "sites": [["Ag", "4b", 0, 0.2435, 0], ["Ba", "2a", 0.4861, 0, 0.4889], ["Si", "2a", -0.0059, 0, 0.513], ["Se", "2a", 0.6525, 0, 0.1233], ["Se", "4b", 0.1473, 0.1893, 0.5059], ["S", "2a", 0.0221, 0, 0.8692]], "relaxed_in": "r²SCAN+rVV10", "starting_structure": "a calculated one from the Open Quantum Materials Database"}, "values": {"filled_shells": {"Ag 4d": {"electrons_per_atom": 9.9, "centre_eV": -4.09, "lower_mark_eV": -5.2, "upper_mark_eV": -2.5}, "Ba 5p": {"electrons_per_atom": 6.0, "centre_eV": -13.53, "lower_mark_eV": -14.2, "upper_mark_eV": -13.0}, "Si 3p": {"electrons_per_atom": 2.3, "centre_eV": null, "lower_mark_eV": null, "upper_mark_eV": -3.2}, "Se 4p": {"electrons_per_atom": 4.9, "centre_eV": -3.41, "lower_mark_eV": -6.1, "upper_mark_eV": -1.4}, "S 3p": {"electrons_per_atom": 4.9, "centre_eV": -3.84, "lower_mark_eV": -6.5, "upper_mark_eV": -1.6}}, "shares_within_0.3_eV_of_the_valence_band_top_percent": {"Se 4p": 58, "Ag 4d": 23, "S 3p": 14, "Si 3p": 1, "the rest": 3}, "shares_within_0.3_eV_of_the_conduction_band_bottom_percent": {"Se 4p": 5, "Ba 5d": 3, "S 3p": 2, "Ag 4d": 1, "the rest": 89}, "shares_of_the_highest_filled_state_percent": {"Se 4p": 59, "Ag 4d": 24, "S 3p": 15, "the rest": 2}, "shares_of_the_lowest_empty_state_percent": {"Ba 5d": 3, "Ag 4d": 1, "Se 4p": 1, "the rest": 95}}, "ground_state": {"method": "r²SCAN+rVV10", "program": "our DFT code", "energy_above_hull_meV_per_atom": 11, "magnetic_order": "none"}, "notes_on_the_results": {"notes": ["Part of Si 3p lies far down, among the s bands, which pull its lower mark down to −14.0 eV, and can pull its centre too, which comes out at −7.36 eV, so neither is given as a value.", "The highest energy at which Ba 5p holds most of the states is −12.85 eV, and the next band begins 4.55 eV above that.", "The rest of the states lies in shells that aren't named, such as most elements' outer s, or in no orbital, as between the atoms. At the conduction-band bottom it is so large that the named shells are a poor description. Most metals' empty p shells aren't projected on, so their neighbours' counts and shares take in part of that weight."]}, "run_times": {"this_property": ["Our DFT code, r²SCAN+rVV10 single point with density of states, 2 runs (8 atoms, 6×6×6 k-mesh, 11×11×11 k-mesh for the density of states): 53 to 56 s each on 16 vCPUs (AMD EPYC).", "Of these, the runs added for the analysis of the shells (methods run: r²SCAN+rVV10) used 15 vCPU-minutes.", "Of these, the runs added for the analysis of the band edges (methods run: r²SCAN+rVV10) used 14 vCPU-minutes.", "A calculation may also rest on runs that weren't added for it."]}}